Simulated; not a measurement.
{"formula": "Cd2FeGeO4", "space_group": "P1", "property": "altermagnetism and spin splitting", "method": {"name": "r²SCAN+U (U = 2.5 eV on Fe)", "program": "dft", "known_error": "Its classing of a given order agreed with a second analysis for all 137 antiferromagnets in our tests, so it is as sure as the calculated order and structure."}, "notes": ["These values belong to the calculated collinear order, which may well not be the real one, and another order would have others.", "In the calculated order, spins are opposed in all of the Fe–Fe pairs at 5.12 Å and in none at 5.21 Å. The real crystal's pattern can be another.", "The remaining notes are on the crystal's structure and ground state.", "In our tests on oxides, the gap in r²SCAN with a U missed measured ones by 0.5 eV on average, and was about as often too wide as too narrow.", "r²SCAN+U can choose the wrong magnetic order, or give one to a crystal that really has none."], "values": {"is_altermagnet": false, "largest_spin_moment_within_a_sphere_μB": 3.38}, "structure": {"cell": {"a": 5.121, "b": 5.21, "c": 5.386, "alpha": 64.24, "beta": 65.43, "gamma": 61.68}, "sites": [["Cd", "1a", 0, 0, 0], ["Cd", "1a", 0.213, 0.2182, 0.2254], ["Fe", "1a", 0.8024, 0.6492, 0.8142], ["Ge", "1a", 0.5069, 0.4673, 0.5311], ["O", "1a", 0.1727, 0.4789, 0.4968], ["O", "1a", 0.4034, 0.6246, 0.8064], ["O", "1a", 0.6597, 0.7136, 0.2064], ["O", "1a", 0.7823, 0.1005, 0.6288]], "relaxed_in": "r²SCAN+U (U = 2.5 eV on Fe)", "starting_structure": "a calculated one from the Alexandria database"}, "ground_state": {"method": "r²SCAN+U", "program": "dft", "energy_above_hull_meV_per_atom": 158, "magnetic_order": "antiferromagnetic"}, "notes_on_the_results": {"notes": ["It isn't an altermagnet, since a translation takes one spin's atoms to the other's, which makes the two spins' bands the same at every k-point. None of the orders that were searched is one."]}}